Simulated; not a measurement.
{"formula": "SnB5O7F3", "space_group": "Cmc2_1", "property": "large polarons", "method": {"name": "r²SCAN, by Fröhlich's model and Feynman's solution of it, from the band masses, the Born charges and the vibrations at Γ", "program": "dft", "known_error": "In our tests on six simple semiconductors and halides, the electrons' coupling lay within 20% of the value that follows from measurements in five (listed by Devreese, arXiv:cond-mat/0004497) and was half of it in CuCl (whose measured phonon we took from memory), and holes, edges of d or f bands and compounds of Pb, Bi or Po weren't tested."}, "notes": ["Spin–orbit coupling is left out. Where an edge is made of the levels of Sn, other than s levels, it can change that carrier's mass severalfold, and the other values change with the mass.", "Masses are in electron masses, at the polar phonons' energy from each band edge, and α is the Fröhlich coupling. The model leaves out short-range forces, which can trap a carrier whatever its α.", "Here k is in the reciprocal vectors of the cell that is given.", "The remaining notes are on the crystal's structure and ground state.", "The gap in r²SCAN is typically 20 to 30% too narrow, by our tests.", "With spin–orbit coupling a gap in r²SCAN is usually too narrow, so it needn't be nearer the real one than the gap without."], "caution": "Some of these results are doubtful; see the notes after them.", "structure": {"cell": {"a": 9.973, "b": 8.668, "c": 8.098}, "sites": [["Sn", "4a", 0, 0.2233, 0], ["B", "4a", 0, 0.1804, 0.3765], ["B", "8b", 0.136, 0.359, 0.5698], ["B", "8b", 0.2347, 0.2423, 0.312], ["O", "4a", 0, 0.3157, 0.4905], ["O", "8b", 0.1146, 0.1769, 0.2684], ["O", "8b", 0.1515, 0.2759, 0.7227], ["O", "8b", 0.2436, 0.3249, 0.4549], ["F", "4a", 0, 0.0459, 0.4816], ["F", "8b", 0.134, 0.4811, 0.099]], "relaxed_in": "r²SCAN", "starting_structure": "a guess, made by putting other elements into another crystal's structure, and relaxing or resizing it with learned potentials"}, "values": {"electron_frohlich_coupling": 13.6, "electron_polaron_binding_meV": null, "electron_polaron_mass_m_e": null, "hole_frohlich_coupling": 9.56, "hole_polaron_binding_meV": null, "hole_polaron_mass_m_e": null, "mean_longitudinal_polar_phonon_meV": 41}, "ground_state": {"method": "r²SCAN", "program": "dft", "energy_above_hull_meV_per_atom": 0, "magnetic_order": "none"}, "notes_on_the_results": {"notes": ["ε∞ is 2.75 and ε₀ is too large to be sure of, and 1/ε∞ − 1/ε₀, as a mean over directions, is 0.306. The longitudinal polar modes that screen most lie between 14 and 177 meV. One mean stands for them only roughly.", "Electrons, at a point near k = (0, 0.43, 0.38): the conductivity mass is 3.1, and α uses ⟨√m⟩² = 4.4, over 2 bands. Summed over the polar modes, α is 13.62, and with a mean phonon of 41 meV the length √(ħ/2mω) is 4.6 Å. The polaron is bound by 923 meV, and its mass is 3400. With the band's anisotropy, the coupling adds to the polaron's mass, to first order, as α = 20.15 would in a round band. The bands' mixing, which is left out, would make the polaron heavier. By direction and band, the masses run from about 1.3 to 410 or more, so one mass stands for them only roughly. The polaron's binding and mass count as no value, since so strongly coupled a carrier may well trap itself and hop, which a large polaron's model doesn't describe.", "Holes, at a point near k = (0.6, 0, 0): the conductivity mass is 2.3, and α uses ⟨√m⟩² = 2.2. Summed over the polar modes, α is 9.56, and with a mean phonon of 41 meV the length √(ħ/2mω) is 6.5 Å. The polaron is bound by 516 meV, and its mass is 210. The polaron's binding and mass count as no value, since so strongly coupled a carrier may well trap itself and hop, which a large polaron's model doesn't describe.", "Each band within 0.12 eV of an edge is calculated out to 0.4 Å⁻¹ from it, and interpolated smoothly between the calculated directions. The conductivity mass is from the carriers' mean squared speed in those bands, by Boltzmann's weights. Their kT is set to two fifths of the phonons' energy, so that a parabolic band's current would be carried at that energy.", "For the coupling and the range of masses, a band is taken as a parabola in each direction, which understates α and the polaron's mass where it flattens further out. Where it doesn't reach the phonons' energy, the parabola is fitted where it comes nearest to that, and is rough. In the coupling, a split-off band counts by its Boltzmann factor at 300 K, or is left out if it's over 0.04 eV away and flat in some direction. A polaron's mass is the conductivity mass times the factor that Feynman's whole solution gives for the ellipsoid that best fits its band."]}, "run_times": {"this_property": ["r²SCAN DFPT Γ-point phonons, permittivity and Born charges with their ground state (32 atoms, 32 k-points, further k-points of its own for the field's response): 89 s on 16 vCPUs (Intel Xeon).", "r²SCAN single point with band energies, 2 runs (32 atoms, 32 k-points): 24 s (bands at 98 k-points) and 53 s (bands at 204 k-points) on 16 vCPUs (Intel Xeon).", "r²SCAN single point with band energies (32 atoms, 32 k-points, bands at 1 k-point): 15 s on 4 vCPUs (Intel Xeon).", "r²SCAN single point with band energies (32 atoms, 32 k-points, bands at 204 k-points): 2.8 min on 4 vCPUs (Intel Xeon).", "Together these used 56 vCPU-minutes."]}}